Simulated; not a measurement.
{"formula": "BaAgTeF", "space_group": "P4/nmm", "property": "point defect", "of": {"defect": "Ag on Ba's site"}, "method": {"name": "HSE06 supercell at one k-point, with the atoms held where r²SCAN+rVV10 left them after a search in PBEsol, and corrected for its size", "program": "VASP 6.6.1, with our DFT code for the band gap and the permittivities, and pydefect 0.10.1 for the correction"}, "notes": ["Charges from +1 to −3 were calculated, in a supercell of 48 atoms whose images lie 10.1 Å apart. There, at one mean-value k-point, away from Γ, VASP relaxed 15 defect structures with PBEsol, and then, with r²SCAN+rVV10, the best at each charge that the defect held. A relaxation stops, often at its first step in the second functional, once it is predicted to gain under 4 meV more in the first or 8 meV in the second, and that gain is counted. One that runs out of steps may have up to 50 meV left. The size correction (after Kumagai and Oba) uses a static permittivity of 12.3 to 13.2 by axis.", "Where Ag has a partly filled d or f shell, its levels are less sure, since its structures and spins come from semilocal functionals, and a hybrid too can misplace such a shell.", "Only the nearest neighbours are listed, so longer bonds may be left out.", "The remaining notes are on the crystal's structure and ground state.", "r²SCAN+rVV10 puts Cu's and Ag's filled d levels too high, so such a compound's gap is typically 0.6 to 1.1 eV too narrow, and can close.", "With spin–orbit coupling a gap in r²SCAN+rVV10 is usually too narrow, so it needn't be nearer the real one than the gap without."], "caution": "Some of these results are doubtful; see the notes after them.", "structure": {"origin_choice": 2, "cell": {"a": 4.529, "c": 9.544}, "sites": [["Ag", "2a", 0.75, 0.25, 0], ["Ba", "2c", 0.25, 0.25, 0.3538], ["Te", "2c", 0.25, 0.25, 0.8129], ["F", "2b", 0.75, 0.25, 0.5]], "relaxed_in": "r²SCAN+rVV10", "starting_structure": "a calculated one from the Materials Project"}, "values": {"host_band_gap_eV": 2.52, "stable_charges": [0, -1], "transition_levels": [{"charges": "0/-1", "above_valence_band_eV": 0.07, "below_conduction_band_eV": 2.45, "kind": "shallow acceptor"}]}, "ground_state": {"method": "r²SCAN+rVV10", "program": "our DFT code", "energy_above_hull_meV_per_atom": 0, "magnetic_order": "none"}, "notes_on_the_results": {"notes": ["VASP then ran HSE06 on four of the defect's structures and on the perfect cell, with the atoms held. Those are the states that were stable in r²SCAN or might become so, with any other spin that lay lowest in PBEsol but that neither of the two could hold, and the hybrid hasn't tested any other charge. The valence-band top is the perfect cell's highest level, moved by r²SCAN's step from its k-point to the true top, and the gap of 2.5 eV is HSE06's by our DFT code. These values leave out spin–orbit coupling, which narrows the ground state's gap by 0.20 eV.", "As the Fermi level rises through the gap, the defect's charge goes from 0 to −1. (0/−1) is shallow: no deeper state of its hole was found, and a hydrogen-like model with a calculated band mass of 0.82 free-electron masses binds it by roughly 0.071 eV. No positive state was found to be stable in the gap.", "Counting from the valence-band top, the study from r²SCAN+rVV10's energies, in the same gap, has (0/−1) shallow, about 0.071 eV from the valence-band top by a hydrogen-like model.", "At a charge of −1, it has 4 Ag at 2.89 Å and 5 Te at 3.05 to 3.41 Å, where Ba had 4 F at 2.66 Å and 4 Te at 3.58 Å (of which 4 F are now 4.14 Å away), and lies 1.7 Å off the site.", "In HSE06 some of the charge is in a band at a charge of 0, so that state is left out.", "These further numbers aren't settled. A state at a charge of 0 isn't counted, since some of the charge is in a band. If it is counted, then by HSE06's own states, at 0, −1, −2 and −3, (0/−1) lies 0.13 eV above the valence-band top. The energy of so spread a hole depends on the cell. At its one k-point, the perfect crystal's highest filled level lies 0.15 eV below the valence-band top, and the hole gains up to 0.11 eV by exchange with itself.", "A shallow level's depth isn't the hybrid's own, since the model takes its mass and permittivity from the study in r²SCAN. HSE06 often makes so wide a gap too narrow, by a few tenths of an eV or, in the widest, by over 2 eV, so levels may lie further from one edge or both than is given, and one just inside the true gap may be missed."], "on_the_method": {"known_error": "This sort of defect wasn't checked systematically, but donors' levels deeper than 0.1 eV were 0.3 eV from measured ones on average, and anion vacancies' 0.5 eV."}}, "run_times": {"this_property": ["Our DFT code, r²SCAN single point, 2 runs (8 atoms): 11 s (75 k-points) and 11 s (192 k-points) on 4 vCPUs (AMD EPYC).", "Our DFT code, r²SCAN single point with band energies, 2 runs (8 atoms, 75 k-points): 9 s (bands at 3 k-points) and 17 s (bands at 58 k-points) on 4 vCPUs (AMD EPYC).", "Our DFT code, HSE06 single point with band energies (8 atoms, 75 k-points, bands at 2 k-points): 44 s on 16 vCPUs (AMD EPYC).", "Our DFT code, r²SCAN single point with band energies (8 atoms, 147 k-points, bands at 4 k-points): 9 s on 4 vCPUs (AMD EPYC).", "Our DFT code, r²SCAN DFPT Γ-point phonons, permittivity and Born charges with their ground state (8 atoms, 72 k-points, further k-points of its own for the field's response): 36 s on 16 vCPUs (AMD EPYC).", "pydefect, finite-size charge corrections, 19 runs: 2 to 3 s each on 4 vCPUs, summing to 45 s.", "Its runs, timed or not, include those on the perfect crystal, and the semilocal search for the defect's structures."]}}